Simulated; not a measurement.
{"formula": "HgZnS2", "space_group": "Cm", "property": "lattice thermal conductivity", "of": {"temperature_K": 300}, "method": {"name": "the phonons' Boltzmann equation with three-phonon, four-phonon and isotope scattering, and wave-like tunnelling between branches, on forces from r²SCAN", "program": "The DFT code, phono3py 4.13 and FourPhonon 1.3, with our own scripts for the force constants", "known_error": "In our test of r²SCAN near 300 K on 44 crystals that are bonded in three dimensions, it lay typically 13% above single crystals' measured values and 50% above polycrystals', and one in ten was off by a factor of 2."}, "notes": ["Hg and Zn are ordered here on sites with like surroundings, over which a real sample may mix them at random. The conductivity is the ordered model's. Scattering by disorder is left out, so the disordered alloy's may be several times lower, above all where it mixes unlike masses.", "The conductivity is a mean over directions, for the perfect lattice as it is at 0 K, whether or not that survives to this temperature.", "The force constants were fitted to the forces in 178 randomly displaced supercells, with Born charges found by perturbation theory with r²SCAN.", "The strongest bonds set the cubic forces' share, which says little of a loosely held atom.", "The carriers' medians are weighted by the heat that each mode carries, and that of the free path needn't be the product of the other two. These medians follow whichever modes still carry the heat, so more scattering can raise them.", "Branches are counted from the lowest at each wavevector.", "The phonons' mesh has 1,350 wavevectors, and a listed mode's share of the heat is that of all its equivalent wavevectors together. The modes nearest Γ also stand for the longer waves that the mesh misses, so their shares, and those of the lowest frequencies, depend on the mesh. The four-phonon rates are sampled at random, so the lifetime and share of a mode that is scattered mostly that way can be far off.", "Tunnelling between branches is in the conductivity, and is left out of the shares of the heat and of the medians.", "The grains' walls are taken to scatter every phonon. The values by axis within one grain have the bulk crystal's tunnelling.", "An element's sites are numbered in the order in which the structure lists them.", "Wavevectors q are in the reciprocal axes of the conventional cell.", "The values leave out spin–orbit coupling."], "caution": "The crystal's structure or ground state is in some doubt; see the notes after the results.", "values": {"conductivity_W_per_m_K": 1.3, "conductivity_by_axis_W_per_m_K": {"a": 1.2, "b": 1.9, "c": 0.98}, "isotopically_pure_conductivity_W_per_m_K": 1.4, "conductivity_in_100_nm_grains_W_per_m_K": 1.0, "conductivity_by_axis_within_one_100_nm_grain_W_per_m_K": {"a": 0.77, "b": 1.6, "c": 0.67}, "frequency_below_which_heat_is_carried_in_100_nm_grains_cm-1": {"50%": 68, "90%": 134}, "percent_of_heat_by_the_lowest_three_branches_in_100_nm_grains": 29, "lattice_thermal_diffusivity_mm2_per_s": 0.79, "isochoric_heat_capacity_MJ_per_m3_K": 1.7, "heat_carriers": {"median_free_path_nm": 10, "median_speed_km_per_s": 1.8, "median_lifetime_ps": 5.9, "percent_of_heat_capacity_that_carries_half_the_heat": 1.2}, "frequency_below_which_heat_is_carried_cm-1": {"50%": 38, "90%": 120}, "percent_of_heat_by_frequency_cm-1": {"0 to 20": 29, "20 to 40": 22, "40 to 60": 8, "60 to 80": 9, "80 to 100": 13, "100 to 120": 8, "120 to 140": 4, "140 to 160": 2, "over 160": 4}, "percent_of_heat_by_branch": {"1": 17, "2": 19, "3": 4, "4": 12, "5": 4, "6": 2, "7 to 24": 42}, "modes_that_carry_the_most_heat": [{"branch": 4, "at": "q = (1/5, 0, 0)", "equivalent_wavevectors": 2, "frequency_cm-1": 23, "speed_km_per_s": 4.0, "lifetime_ps": 42, "percent_of_heat": 3.3}, {"branch": 2, "at": "q = (1/5, 0, 0)", "equivalent_wavevectors": 2, "frequency_cm-1": 9, "speed_km_per_s": 1.8, "lifetime_ps": 180, "percent_of_heat": 2.7}, {"branch": 1, "at": "q = (0, 0, 1/9)", "equivalent_wavevectors": 2, "frequency_cm-1": 10, "speed_km_per_s": 1.9, "lifetime_ps": 140, "percent_of_heat": 2.6}, {"branch": 2, "at": "q = (0, 1/15, 1/9)", "equivalent_wavevectors": 4, "frequency_cm-1": 14, "speed_km_per_s": 2.6, "lifetime_ps": 36, "percent_of_heat": 2.2}, {"branch": 2, "at": "q = (1/5, 0, −1/9)", "equivalent_wavevectors": 2, "frequency_cm-1": 14, "speed_km_per_s": 2.9, "lifetime_ps": 55, "percent_of_heat": 2.2}, {"branch": 2, "at": "q = (0, 0, 1/9)", "equivalent_wavevectors": 2, "frequency_cm-1": 11, "speed_km_per_s": 1.9, "lifetime_ps": 110, "percent_of_heat": 2.1}, {"branch": 1, "at": "q = (1/5, 1/15, 0)", "equivalent_wavevectors": 4, "frequency_cm-1": 12, "speed_km_per_s": 1.9, "lifetime_ps": 60, "percent_of_heat": 1.9}, {"branch": 4, "at": "q = (1/5, 0, −1/9)", "equivalent_wavevectors": 2, "frequency_cm-1": 28, "speed_km_per_s": 3.9, "lifetime_ps": 26, "percent_of_heat": 1.9}], "heat_capacity_weighted_anharmonic_linewidth_percent_of_frequency": 3.7, "cubic_forces_at_classical_thermal_displacements_percent_of_harmonic": 24, "four_phonon_percent_of_heat_carrying_phonons_scattering": 27, "tunnelling_percent_of_conductivity": 9}, "structure": {"cell": {"a": 13.21, "b": 3.96, "c": 6.98, "beta": 99.4}, "sites": [["Hg", "2a", 0, 0, 0], ["Hg", "2a", 0.2428, 0, 0.7271], ["Zn", "2a", 0.4916, 0, 0.4785], ["Zn", "2a", 0.7483, 0, 0.2392], ["S", "2a", 0.1968, 0, 0.0686], ["S", "2a", 0.4386, 0, 0.7799], ["S", "2a", 0.6703, 0, 0.5165], ["S", "2a", 0.9279, 0, 0.317]], "relaxed_in": "r²SCAN", "starting_structure": "a calculated one from the Alexandria database"}, "ground_state": {"method": "r²SCAN", "program": "dft", "energy_above_hull_meV_per_atom": 29, "magnetic_order": "none"}, "notes_on_the_results": {"notes": ["The conductivity would be 54% higher without four-phonon scattering, and 1% lower in the relaxation-time approximation.", "Our own correction for the longest sound waves, which phono3py's mesh samples poorly, gives 12% of the conductivity.", "Tunnelling isn't calculated again for the mean values without four-phonon scattering, with one isotope of each element and in grains, but is held at 0.12 W/(m K).", "By the fitted force constants, the lowest optical mode at Γ is 21 cm⁻¹, moving the atoms mostly along b, with 94% of its kinetic energy on Hg (49% on Hg1 and 45% on Hg2); and the lowest mode of the waves that double the cell, at the zone-boundary point q = (1, 0, 0), is 20 cm⁻¹, moving the atoms mostly along b, with 92% of its kinetic energy on Hg (62% on Hg2 and 31% on Hg1). Under 40 cm⁻¹ the fit can be off by tens of cm⁻¹, and can hide a weak instability.", "A separate calculation of its harmonic spectrum, by frozen waves, found no imaginary mode at its own wavevectors.", "The remaining notes are on the crystal's structure and ground state.", "Without spin–orbit coupling, a narrow gap in r²SCAN of a compound of Sb, Te, Hg or Tl can be too wide as well as too narrow."]}, "run_times": {"this_property": ["Drawing of randomly displaced supercells: 1 s on 4 vCPUs (Intel Xeon).", "r²SCAN single point, 86 runs: from 9 s (40 atoms, 2×2×2 k-mesh) to 30 s (40 atoms, 3×3×3 k-mesh) on 16 vCPUs (AMD EPYC), summing to 18 min.", "r²SCAN single point, 96 runs: from 10 s (32 atoms, 2×2×2 k-mesh) to 28 s (32 atoms, 12 k-points) on 4 vCPUs (AMD EPYC), summing to 28 min.", "r²SCAN DFPT permittivity and Born charges with their ground state (8 atoms, 128 k-points, further k-points of its own for the field's response): 41 s on 16 vCPUs (AMD EPYC).", "phono3py and FourPhonon, phonon Boltzmann transport with three-phonon scattering and randomly sampled four-phonon processes, after a fit of force constants to given forces (8 atoms, 1,350 three-phonon q-points): 5.5 min on 16 vCPUs (Intel Xeon).", "Together these used 8.2 vCPU-hours."]}}